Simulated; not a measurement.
{"series": "Ions by the loss of I from GeI2X2, in the gas", "what_changes": "the ligand X", "about": "These values are gathered from the members' own records, and the series may have further members that aren't given here. A pair of members is compared in the methods that have both. The methods disagree on it if two put it in opposite orders, each by more than any stated margin, and it's otherwise too close to tell if one is within that margin. Signs are counted likewise. A percentage is null where the mean size is within the margin. Agreement between methods doesn't show that they're right.", "quantities": [{"quantity": "the threshold at 0 K of dissociative attachment, with the electron on what is lost, in eV", "methods_and_checks": ["A threshold is the least energy that an electron has to bring for the parts at rest, with no barrier or resonance calculated, and a negative one means that the step gives out energy. Single points in PySCF, in a triple-zeta basis with diffuse functions (quadruple zeta for CCSD(T)), on ωB97X-D3(BJ) structures, with a shared spin–orbit shift and, unless the value is vertical, zero-point energy. A member may never have been made. Each ion has the lowest form that any start reached. Other isomers weren't searched for, and may lie lower. Thresholds of attachment aren't checked against measurements."], "members": [{"member": "e⁻ + GeH2I2 → GeH2I + I⁻ (X = H)", "ωB97M-V": -0.31, "PBE0-D3(BJ)": -0.25, "r²SCAN-D4": -0.36, "B2GP-PLYP-D3(BJ)": -0.18, "CCSD(T)": -0.27}, {"member": "e⁻ + GeMe2I2 → GeMe2I + I⁻ (X = Me)", "ωB97M-V": -0.1, "PBE0-D3(BJ)": -0.05, "r²SCAN-D4": -0.16, "B2GP-PLYP-D3(BJ)": 0.04, "CCSD(T)": -0.05}, {"member": "e⁻ + GeF2I2 → GeF2I + I⁻ (X = F)", "ωB97M-V": -0.51, "PBE0-D3(BJ)": -0.44, "r²SCAN-D4": -0.53, "B2GP-PLYP-D3(BJ)": -0.35, "CCSD(T)": -0.39}, {"member": "e⁻ + GeCl2I2 → GeCl2I + I⁻ (X = Cl)", "ωB97M-V": -0.6, "PBE0-D3(BJ)": -0.55, "r²SCAN-D4": -0.68, "B2GP-PLYP-D3(BJ)": -0.44, "CCSD(T)": -0.51}, {"member": "e⁻ + GeBr2I2 → GeBr2I + I⁻ (X = Br)", "ωB97M-V": -0.66, "PBE0-D3(BJ)": -0.61, "r²SCAN-D4": -0.75, "B2GP-PLYP-D3(BJ)": -0.51, "CCSD(T)": -0.59}], "agreement": {"margin": 0.05, "all methods": {"on_each_member's_sign": {"agree": 4, "disagree": 0, "too_close_to_tell": 1}, "on_each_pair's_order": {"agree": 10, "disagree": 0}}, "PBE0-D3(BJ) against ωB97M-V": {"on_each_member's_sign": {"agree": 4, "disagree": 0, "too_close_to_tell": 1}, "on_each_pair's_order": {"agree": 10, "disagree": 0}, "mean_difference": 0.056, "mean_absolute_difference_as_percent_of_the_mean_size": 12.8, "mean_absolute_difference_in_changes_between_members_as_percent_of_their_mean_size": 3.5}, "r²SCAN-D4 against ωB97M-V": {"on_each_member's_sign": {"agree": 5, "disagree": 0}, "on_each_pair's_order": {"agree": 10, "disagree": 0}, "mean_difference": -0.06, "mean_absolute_difference_as_percent_of_the_mean_size": 13.8, "mean_absolute_difference_in_changes_between_members_as_percent_of_their_mean_size": 12.1}, "B2GP-PLYP-D3(BJ) against ωB97M-V": {"on_each_member's_sign": {"agree": 4, "disagree": 0, "too_close_to_tell": 1}, "on_each_pair's_order": {"agree": 10, "disagree": 0}, "mean_difference": 0.148, "mean_absolute_difference_as_percent_of_the_mean_size": 33.9, "mean_absolute_difference_in_changes_between_members_as_percent_of_their_mean_size": 5.7}, "CCSD(T) against ωB97M-V": {"on_each_member's_sign": {"agree": 4, "disagree": 0, "too_close_to_tell": 1}, "on_each_pair's_order": {"agree": 10, "disagree": 0}, "mean_difference": 0.074, "mean_absolute_difference_as_percent_of_the_mean_size": 17.0, "mean_absolute_difference_in_changes_between_members_as_percent_of_their_mean_size": 14.2}}}, {"quantity": "the threshold at 0 K of dissociative ionisation, in eV", "methods_and_checks": ["A threshold is the least energy that an electron has to bring for the parts at rest, with no barrier or resonance calculated, and a negative one means that the step gives out energy. Single points in PySCF, in a triple-zeta basis with diffuse functions (quadruple zeta for CCSD(T)), on ωB97X-D3(BJ) structures, with a shared spin–orbit shift and, unless the value is vertical, zero-point energy. A member may never have been made. Each ion has the lowest form that any start reached. Other isomers weren't searched for, and may lie lower. The check that follows covers only the members that are marked as within it. On 16 measured thresholds of dissociative ionisation (of halomethanes, three hydrides and three carbonyls), ωB97M-V is off by a mean of 0.25 eV (2.1%), which passes the limit of 3% that was set beforehand, as do its trends."], "members": [{"member": "e⁻ + GeH2I2 → GeH2I⁺ + I + 2 e⁻ (X = H)", "ωB97M-V": 10.3, "PBE0-D3(BJ)": 10.44, "r²SCAN-D4": 10.45, "B2GP-PLYP-D3(BJ)": 10.36, "CCSD(T)": 10.33}, {"member": "e⁻ + GeMe2I2 → GeMe2I⁺ + I + 2 e⁻ (X = Me)", "ωB97M-V": 9.59, "PBE0-D3(BJ)": 9.69, "r²SCAN-D4": 9.68, "B2GP-PLYP-D3(BJ)": 9.67, "CCSD(T)": 9.66}, {"member": "e⁻ + GeCl2I2 → GeCl2I⁺ + I + 2 e⁻ (X = Cl)", "ωB97M-V": 10.48, "PBE0-D3(BJ)": 10.6, "r²SCAN-D4": 10.56, "B2GP-PLYP-D3(BJ)": 10.56, "CCSD(T)": 10.51}, {"member": "e⁻ + GeBr2I2 → GeBr2I⁺ + I + 2 e⁻ (X = Br)", "ωB97M-V": 10.22, "PBE0-D3(BJ)": 10.31, "r²SCAN-D4": 10.26, "B2GP-PLYP-D3(BJ)": 10.27, "CCSD(T)": 10.22}], "agreement": {"margin": 0.05, "all methods": {"on_each_member's_sign": {"agree": 4, "disagree": 0}, "on_each_pair's_order": {"agree": 6, "disagree": 0}}, "PBE0-D3(BJ) against ωB97M-V": {"on_each_member's_sign": {"agree": 4, "disagree": 0}, "on_each_pair's_order": {"agree": 6, "disagree": 0}, "mean_difference": 0.112, "mean_absolute_difference_as_percent_of_the_mean_size": 1.1, "mean_absolute_difference_in_changes_between_members_as_percent_of_their_mean_size": 6.2}, "r²SCAN-D4 against ωB97M-V": {"on_each_member's_sign": {"agree": 4, "disagree": 0}, "on_each_pair's_order": {"agree": 6, "disagree": 0}, "mean_difference": 0.09, "mean_absolute_difference_as_percent_of_the_mean_size": 0.9, "mean_absolute_difference_in_changes_between_members_as_percent_of_their_mean_size": 12.4}, "B2GP-PLYP-D3(BJ) against ωB97M-V": {"on_each_member's_sign": {"agree": 4, "disagree": 0}, "on_each_pair's_order": {"agree": 6, "disagree": 0}, "mean_difference": 0.0675, "mean_absolute_difference_as_percent_of_the_mean_size": 0.7, "mean_absolute_difference_in_changes_between_members_as_percent_of_their_mean_size": 4.0}, "CCSD(T) against ωB97M-V": {"on_each_member's_sign": {"agree": 4, "disagree": 0}, "on_each_pair's_order": {"agree": 6, "disagree": 0}, "mean_difference": 0.0325, "mean_absolute_difference_as_percent_of_the_mean_size": 0.3, "mean_absolute_difference_in_changes_between_members_as_percent_of_their_mean_size": 7.6}}}, {"quantity": "the threshold at 0 K of dissociative attachment, with the electron on what remains, in eV", "methods_and_checks": ["A threshold is the least energy that an electron has to bring for the parts at rest, with no barrier or resonance calculated, and a negative one means that the step gives out energy. Single points in PySCF, in a triple-zeta basis with diffuse functions (quadruple zeta for CCSD(T)), on ωB97X-D3(BJ) structures, with a shared spin–orbit shift and, unless the value is vertical, zero-point energy. A member may never have been made. Each ion has the lowest form that any start reached. Other isomers weren't searched for, and may lie lower. Thresholds of attachment aren't checked against measurements."], "members": [{"member": "e⁻ + GeH2I2 → GeH2I⁻ + I (X = H)", "ωB97M-V": 0.06, "PBE0-D3(BJ)": 0.27, "r²SCAN-D4": 0.21, "B2GP-PLYP-D3(BJ)": 0.29, "CCSD(T)": 0.14}, {"member": "e⁻ + GeMe2I2 → GeMe2I⁻ + I (X = Me)", "ωB97M-V": 0.56, "PBE0-D3(BJ)": 0.81, "r²SCAN-D4": 0.73, "B2GP-PLYP-D3(BJ)": 0.78, "CCSD(T)": 0.61}, {"member": "e⁻ + GeCl2I2 → GeCl2I⁻ + I (X = Cl)", "ωB97M-V": -1.52, "PBE0-D3(BJ)": -1.3, "r²SCAN-D4": -1.36, "B2GP-PLYP-D3(BJ)": -1.3, "CCSD(T)": -1.39}, {"member": "e⁻ + GeBr2I2 → GeBr2I⁻ + I (X = Br)", "ωB97M-V": -1.58, "PBE0-D3(BJ)": -1.35, "r²SCAN-D4": -1.43, "B2GP-PLYP-D3(BJ)": -1.35, "CCSD(T)": -1.47}], "agreement": {"margin": 0.05, "all methods": {"on_each_member's_sign": {"agree": 4, "disagree": 0}, "on_each_pair's_order": {"agree": 5, "disagree": 0, "too_close_to_tell": 1}}, "PBE0-D3(BJ) against ωB97M-V": {"on_each_member's_sign": {"agree": 4, "disagree": 0}, "on_each_pair's_order": {"agree": 5, "disagree": 0, "too_close_to_tell": 1}, "mean_difference": 0.227, "mean_absolute_difference_as_percent_of_the_mean_size": 24.5, "mean_absolute_difference_in_changes_between_members_as_percent_of_their_mean_size": 1.6}, "r²SCAN-D4 against ωB97M-V": {"on_each_member's_sign": {"agree": 4, "disagree": 0}, "on_each_pair's_order": {"agree": 6, "disagree": 0}, "mean_difference": 0.158, "mean_absolute_difference_as_percent_of_the_mean_size": 16.9, "mean_absolute_difference_in_changes_between_members_as_percent_of_their_mean_size": 0.9}, "B2GP-PLYP-D3(BJ) against ωB97M-V": {"on_each_member's_sign": {"agree": 4, "disagree": 0}, "on_each_pair's_order": {"agree": 5, "disagree": 0, "too_close_to_tell": 1}, "mean_difference": 0.225, "mean_absolute_difference_as_percent_of_the_mean_size": 24.2, "mean_absolute_difference_in_changes_between_members_as_percent_of_their_mean_size": 0.5}, "CCSD(T) against ωB97M-V": {"on_each_member's_sign": {"agree": 4, "disagree": 0}, "on_each_pair's_order": {"agree": 6, "disagree": 0}, "mean_difference": 0.0925, "mean_absolute_difference_as_percent_of_the_mean_size": 9.9, "mean_absolute_difference_in_changes_between_members_as_percent_of_their_mean_size": 3.4}}}]}